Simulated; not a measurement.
{"formula": "Hg2CdTeSe2", "space_group": "Cmc2_1", "property": "lattice thermal conductivity", "of": {"temperature_K": 600}, "method": {"name": "the phonons' Boltzmann equation with three-phonon, four-phonon and isotope scattering but none by electrons, and wave-like tunnelling between branches, on forces from r²SCAN+rVV10", "program": "The DFT code, phono3py 4.13 and FourPhonon 1.3, with our own scripts for the force constants", "known_error": "In our tests near 300 K, some in PBEsol, crystals that were too anharmonic for this method or had imaginary modes came out at 0.3 to 4 times the measured value."}, "notes": ["Hg and Cd are ordered here on sites with like surroundings, over which a real sample may mix them at random. The conductivity is the ordered model's. Scattering by disorder is left out, so the disordered alloy's may be several times lower, above all where it mixes unlike masses.", "The supercells' electrons are smeared by 0.2 eV, which weakens any anomaly that comes from the Fermi surface.", "Wavevectors q are in the reciprocal axes of the conventional cell.", "The values leave out spin–orbit coupling."], "caution": "Some of these results are doubtful; see the notes after them.", "structure": {"cell": {"a": 13.253, "b": 7.657, "c": 7.261}, "sites": [["Hg", "8b", 0.1714, 0.1624, 0], ["Cd", "4a", 0, 0.3137, 0.4726], ["Te", "4a", 0, 0.3329, 0.861], ["Se", "8b", 0.1694, 0.1632, 0.3675]], "relaxed_in": "r²SCAN+rVV10", "starting_structure": "a calculated one from the Alexandria database"}, "values": {"conductivity_W_per_m_K": null}, "ground_state": {"method": "r²SCAN+rVV10", "program": "dft", "energy_above_hull_meV_per_atom": 43, "magnetic_order": "none"}, "notes_on_the_results": {"notes": ["The conductivity isn't settled, since in displacements as large as thermal motion's at 600 K the cubic forces are 38.3% of the harmonic ones, and we trust force constants of the lattice at rest only up to 30%. The fitted force constants give no imaginary phonon.", "Its phonons' widths are on average 32.4% of their frequencies, counting none as over 100%, where we trust this perturbation theory only up to 8%. Without four-phonon scattering, whose calculated rates are unsure once they are so high, the mean width would be 9.1%. The solution itself came to 0.26 W/(m K), as a mean over directions. That and the figures below may be far off, and count as no values. In our tests, crystals that were too anharmonic mostly came out at 0.4 to 0.9 times their measured conductivities, but CuI at 4 times. The force constants were fitted to the forces in 118 randomly displaced supercells, without the long-range forces of Born charges, which need a gap.", "By direction, the solution came to 0.26 W/(m K) along a, 0.26 along b and 0.27 along c.", "In r²SCAN+rVV10 the crystal has no gap, or one of under 0.1 eV. Heat that electrons carry, which is most of a good metal's, is left out, and so is their scattering of phonons. In our test, InAs, InSb and black phosphorus, whose calculated gaps are under 0.1 eV, came within 13% of their measured conductivities. Cu, TiC and θ-TaN came within 15% of the lattice's part in published calculations that have that scattering, but W was 4 times as high. Al was about 2 to 3.5 times as high as published even without it. TiN, HfN, TaC and NbC, which were checked for their high values, were 4 to 9 times as high as published lattice parts.", "The heat capacity is 1.34 MJ/(m³ K). In displacements as large as classical thermal motion's, the cubic forces are 38% of the harmonic ones. The strongest bonds set that figure, which says little of a loosely held atom. Over all the modes, most of which carry little heat, the phonons' widths are on average 32.4% of their frequencies, and would be 9.1% without four-phonon scattering. Four-phonon collisions make 52% of the scattering of those that carry the heat.", "Half of the heat is carried by phonons below 44 cm⁻¹, and nine tenths below 79, in a spectrum that reaches 188 and whose widest gap runs from 101 to 126. Half is carried by free paths of over 1.9 nm, in modes that hold 1.0% of the heat capacity. Half is carried by phonons that are faster than 1.2 km/s, and half by those that live longer than 0.87 ps. These medians follow whichever modes still carry the heat, so more scattering can raise them.", "By frequency, in steps of 10 cm⁻¹ from zero, the shares of the heat are 23, 18, 5, 3, 7, 12, 14, 10 and 5%, with 4% above 90. By branch, counted from the lowest at each wavevector, the first 6 carry 19, 20, 1, 1, 1 and 0%, and the other 30 together 57%.", "These are the 8 modes with the largest shares of the heat on this mesh of 810 wavevectors, each with its number of equivalent wavevectors, its frequency, speed and lifetime, and their joint share: branch 2 at q = (0, 1/9, 1/9), ×4, 10 cm⁻¹, 1.4 km/s, 17 ps, 3.0%; branch 2 at q = (0, 0, 1/9), ×2, 6 cm⁻¹, 1.1 km/s, 36 ps, 2.6%; branch 1 at q = (1/5, 0, 0), ×2, 6 cm⁻¹, 1.1 km/s, 35 ps, 2.5%; branch 2 at q = (1/5, 1/9, 0), ×4, 9 cm⁻¹, 1.2 km/s, 19 ps, 2.5%; branch 2 at q = (1/5, 0, 0), ×2, 6 cm⁻¹, 1.2 km/s, 28 ps, 2.5%; branch 1 at q = (0, 1/9, 0), ×2, 6 cm⁻¹, 1.1 km/s, 32 ps, 2.2%; branch 1 at q = (1/5, 1/9, 0), ×4, 8 cm⁻¹, 1.1 km/s, 19 ps, 2.1%; branch 1 at q = (0, 0, 1/9), ×2, 6 cm⁻¹, 1.1 km/s, 31 ps, 2.1%. The modes nearest Γ also stand for the longer waves that the mesh misses, so their shares, and those of the lowest frequencies, depend on the mesh. The four-phonon rates are sampled at random, so the lifetime and share of a mode that is scattered mostly that way can be far off.", "It would be 125% higher without four-phonon scattering, the same with one isotope of each element, and the same by relaxation times, which treat every collision as resisting the flow. The rise without four-phonon scattering is more than those collisions' share suggests, partly since it rests on modes with little other scattering, which are sampled coarsely. Tunnelling between modes gives 65% of it, or 0.17 W/(m K), which is left out of the shares of the heat above. Our own correction for the longest sound waves, which phono3py's mesh samples poorly, gives 4% of the conductivity. In grains of 100 nm, whose walls scatter every phonon, it is 0.25 W/(m K), or 96% as much. Of the heat in those grains, tunnelling aside, half is carried below 49 cm⁻¹ and nine tenths below 80, and the lowest three branches carry 35%. With the bulk crystal's tunnelling, the conductivity within such a grain is 0.26 W/(m K) along a, 0.25 along b and 0.26 along c. Tunnelling isn't calculated again for the mean values without four-phonon scattering, with one isotope of each element and in grains, but is held at 0.17 W/(m K).", "By the fitted force constants, the lowest optical mode at Γ is 16 cm⁻¹, moving the atoms mostly along b, with 78% of its kinetic energy on Hg and 15% on Se; and the lowest mode of the waves that double the cell, at q = (0, 0, 1/2), is 13 cm⁻¹, with 81% of its kinetic energy on Hg and 14% on Se. Under 40 cm⁻¹ the fit can be off by tens of cm⁻¹, and can hide a weak instability.", "At 600 K its phonons are strongly damped. Heat then also shifts their frequencies, which is left out, and can change the value by a third or more.", "A separate calculation of its harmonic spectrum, by frozen waves, found no imaginary mode at its own wavevectors.", "The remaining notes are on the crystal's structure and ground state.", "The ground state's bands, in r²SCAN+rVV10, touch or overlap only slightly, and that functional can close a real gap."]}, "run_times": {"this_property": ["Drawing of randomly displaced supercells: 1 s on 4 vCPUs (Intel Xeon).", "r²SCAN+rVV10 single point, 122 runs: from 30 s (36 atoms, 16 k-points) to 1.9 min (60 atoms, 25 k-points) on 16 vCPUs, summing to 2.3 h.", "phono3py and FourPhonon, phonon Boltzmann transport with three-phonon scattering and randomly sampled four-phonon processes, after a fit of force constants to given forces (12 atoms, 810 three-phonon q-points): 3.7 min on 16 vCPUs (Intel Xeon).", "Together these used 38 vCPU-hours."]}}